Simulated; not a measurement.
{"material": "amorphous SiO₂/largely crystalline HfO₂ with an oxide layer of 50% Ac and 50% Sn", "family": "dipole layers between amorphous silica and largely crystalline hafnia", "design": {"dopant": "Ac", "codopant": "Sn", "share": 50}, "added_cations_1e14_per_cm2": {"Ac": 3.63, "Sn": 3.63}, "method": "Learned potentials made this structure. NEP89 quenched the two films, and PET-MAD relaxed them, and then, with every mass set to 25 u, melted the middle of the stack at 5000 K, held it at 3200 K for 4.5 ps, cooled it to 1400 K in 9 ps and then to 100 K, and relaxed it. r²SCAN at 500 eV (PAW, Γ point, dipole correction) then relaxed it for up to 12 steps, towards 0.12 eV/Å. Atoms tagged 0 stayed where the potentials put them, and those tagged 2 moved as one body. The undoped stacks' and crystalline oxides' values were calculated beforehand in the DFT code, with the same PAW files. A threshold shift is the vacuum step of a blank, which is the same stack with a layer of HfO₂, less this stack's.", "check_against_measurements": "This method missed its check: for six elements, differences between mean shifts were 0.32 V off, where 0.25 was allowed and predicting no change gives 0.44. That supports a large change's direction, and not its size. The other quantities are unchecked. No measured shift was compared for Ac. No measured shift was compared for Sn.", "limits": "There is no silicon channel, gate metal or fixed charge, and the layer was put at the interface by hand. The potentials have no explicit long-range electrostatics. PET-MAD's energies favour large dipoles more than r²SCAN's do, so it probably exaggerates differences between layers. The slab's free faces can set its gap. The melt's height is fixed by an assumed volume for each oxide, which the added thickness mostly repeats.", "note": "This is one small glass. Its step scatters from glass to glass by 0.6 to 1.2 V, depending on the layer, so only the mean of many is a prediction. A state's shares are as the DFT code divides it among the atoms, and another division would give other shares.", "zero_of_the_shifts": "The blank only adds HfO₂ to HfO₂, which should shift nothing, yet its vacuum step lies 0.26 ± 0.05 V from that of the stack with no layer, for an unknown cause. So the zero of these shifts is unsure by about that much, and those from the blank were mostly more negative than the measured ones.", "threshold_shift_of_all_cells_V": {"mean": -0.503, "standard_error": 0.077, "cells": 111, "mean_from_the_stack_with_no_layer": -0.244}, "r2SCAN": {"vacuum_step_hafnia_less_silica_eV": -0.872, "slab_gap_eV": 1.288, "highest_filled_state_shares": {"Si": 0.02, "O": 0.94, "Hf": 0.0, "Sn": 0.0, "Ac": 0.03}, "lowest_empty_state_shares": {"Si": 0.04, "O": 0.54, "Hf": 0.01, "Sn": 0.4, "Ac": 0.01}, "threshold_shift_V": -0.668, "largest_force_left_eV_per_angstrom": 0.893, "dopants": {"Ac": {"effective_coordination_number": 5.21, "oxygen_bond_angstrom": 2.508, "share_of_its_oxygens_on_Si": 0.35, "share_of_its_oxygens_on_Hf": 0.58}, "Sn": {"effective_coordination_number": 4.47, "oxygen_bond_angstrom": 2.006, "share_of_its_oxygens_on_Si": 0.39, "share_of_its_oxygens_on_Hf": 0.5}}, "Si_O_Si_bridges": 41, "oxygens_on_one_Si": 14, "O_O_bonds": 0}, "structure_from_the_learned_potentials": {"cell_angstrom": [10.5, 10.5, 30.0], "elements": "Si O Si O O O O Si Si Si O Si Si O O O O O Si O O O Si Si O O Si O O Si Si O Si O O O O O Si O O Si O O O O O Si Si O O O O Si Si O O O O O O Si Si O O O O Si O Si O O O Hf Hf O Hf Hf O Hf Hf O O O O O O O O O Hf Hf Hf O O O O O O O Hf Hf Hf Hf O O O O Hf O O O Hf O O Hf O O O O O Hf O O O O O Hf O O O O Hf O Hf Hf Hf Hf O O O O O Hf O O O Sn O O O O Ac O Ac O O Ac O Sn Sn Sn O O Ac O", "tags": "1111100100001101100111010101011000010011100001010010110000011100101110112221112112112111112221111212111212121111121222121121221211121111121112211111111111111111111111", "positions_angstrom": [[6.477, 6.866, 9.701], [0.714, 9.74, 12.114], [2.228, 5.439, 11.814], [2.775, 1.91, 12.235], [7.11, 0.336, 9.721], [4.228, 0.771, 6.046], [3.615, 0.023, 8.401], [0.258, 5.293, 9.726], [8.544, 1.323, 6.162], [1.654, 8.799, 6.666], [7.317, 7.693, 6.143], [6.32, 3.353, 6.198], [7.923, 4.454, 10.961], [7.278, 3.287, 10.027], [10.498, 6.438, 8.587], [4.719, 3.718, 12.583], [9.363, 4.759, 10.289], [3.289, 8.769, 6.497], [4.272, 9.977, 7.016], [7.007, 8.296, 10.129], [0.876, 2.186, 14.216], [9.006, 1.014, 15.799], [1.027, 1.058, 5.878], [5.854, 3.025, 9.292], [3.034, 5.487, 8.063], [4.872, 2.232, 10.348], [7.544, 6.204, 6.786], [5.623, 8.276, 13.691], [8.376, 9.32, 8.026], [4.42, 2.267, 11.989], [1.348, 2.557, 12.726], [3.107, 3.1, 7.172], [0.102, 6.146, 7.008], [7.594, 2.522, 5.614], [7.888, 10.376, 5.746], [0.198, 1.712, 18.011], [9.104, 5.886, 6.479], [1.35, 9.315, 8.208], [2.384, 3.823, 16.479], [9.707, 0.108, 10.022], [1.025, 6.099, 10.914], [2.081, 4.222, 7.708], [1.308, 1.248, 7.483], [0.946, 4.78, 6.7], [2.177, 1.953, 5.099], [0.224, 7.133, 13.954], [8.712, 1.345, 7.807], [6.425, 9.713, 10.72], [7.343, 9.203, 6.746], [6.665, 4.953, 6.206], [4.994, 1.034, 12.826], [1.139, 9.95, 5.619], [4.856, 9.569, 10.887], [4.051, 5.529, 9.325], [8.544, 0.18, 8.93], [5.803, 9.532, 7.138], [6.145, 2.661, 7.677], [0.892, 7.412, 6.358], [7.179, 6.339, 8.365], [0.215, 1.885, 11.75], [1.173, 4.055, 9.096], [0.414, 0.43, 11.059], [2.012, 0.276, 8.594], [4.918, 3.121, 5.361], [3.356, 5.117, 10.71], [10.025, 1.533, 5.517], [1.739, 0.626, 10.109], [6.932, 9.247, 13.625], [5.179, 4.456, 9.022], [3.613, 2.255, 5.872], [4.856, 6.922, 9.509], [7.2, 9.875, 12.147], [2.135, 9.763, 23.052], [9.141, 8.092, 24.182], [0.402, 5.655, 22.574], [3.515, 6.819, 16.849], [9.194, 2.759, 22.035], [7.606, 4.216, 19.462], [9.151, 4.666, 23.079], [3.796, 5.769, 18.781], [5.412, 8.281, 20.494], [7.392, 6.847, 24.31], [7.903, 4.247, 12.525], [7.509, 1.17, 21.788], [5.64, 1.699, 23.756], [1.864, 9.947, 18.862], [6.115, 2.251, 19.912], [9.474, 7.508, 18.483], [7.057, 8.55, 16.795], [7.643, 3.658, 17.575], [3.882, 0.364, 23.589], [7.384, 0.363, 23.6], [5.639, 8.1, 24.175], [3.707, 9.147, 20.898], [6.596, 3.458, 14.979], [0.271, 1.179, 21.742], [3.904, 3.815, 21.437], [3.894, 9.286, 24.892], [0.869, 10.016, 16.246], [9.142, 1.696, 23.772], [0.5, 6.185, 18.391], [0.484, 3.384, 19.133], [7.344, 0.474, 19.902], [3.902, 5.658, 22.572], [3.89, 6.463, 20.695], [2.141, 1.7, 23.754], [7.671, 6.121, 20.549], [2.13, 7.193, 22.375], [5.873, 4.063, 16.861], [3.915, 1.361, 21.798], [9.104, 2.431, 19.982], [5.666, 10.112, 19.392], [2.237, 2.742, 21.935], [5.652, 4.672, 23.069], [2.164, 7.413, 18.79], [0.381, 0.362, 23.599], [5.632, 7.192, 22.37], [3.892, 6.845, 24.313], [1.961, 4.883, 19.319], [0.387, 9.282, 24.901], [3.742, 4.057, 17.42], [0.316, 0.432, 19.694], [7.381, 9.284, 24.901], [5.896, 5.904, 15.956], [2.151, 4.67, 23.071], [0.392, 6.841, 24.319], [7.411, 3.748, 21.564], [7.407, 5.656, 22.572], [0.418, 3.77, 21.44], [1.872, 2.069, 19.981], [2.516, 4.71, 15.16], [5.641, 9.764, 23.04], [1.92, 6.639, 14.761], [0.358, 6.58, 20.626], [2.282, 8.723, 17.028], [9.058, 7.886, 20.393], [5.562, 2.734, 21.904], [2.138, 8.095, 24.181], [7.384, 8.987, 20.786], [0.219, 9.151, 20.777], [9.014, 10.246, 19.064], [9.145, 7.188, 22.374], [9.135, 9.759, 23.055], [2.005, 8.218, 20.609], [5.692, 4.811, 18.844], [1.502, 4.152, 12.482], [2.364, 2.184, 16.458], [7.127, 1.633, 15.503], [6.914, 5.809, 10.868], [0.938, 4.242, 17.198], [2.705, 8.442, 14.963], [2.835, 6.467, 12.895], [6.018, 5.334, 13.467], [5.192, 7.395, 18.744], [3.598, 9.64, 12.827], [8.329, 8.461, 13.962], [5.703, 1.881, 16.903], [4.011, 1.085, 18.492], [6.705, 10.413, 14.73], [9.805, 7.964, 12.332], [0.494, 1.45, 16.015], [5.314, 7.789, 16.734], [0.833, 7.124, 16.581], [4.107, 9.513, 17.062], [9.2, 8.739, 16.215], [9.569, 4.828, 19.012]]}, "structure_after_r2SCAN": {"cell_angstrom": [10.5, 10.5, 30.0], "elements": "Si O Si O O O O Si Si Si O Si Si O O O O O Si O O O Si Si O O Si O O Si Si O Si O O O O O Si O O Si O O O O O Si Si O O O O Si Si O O O O O O Si Si O O O O Si O Si O O O Hf Hf O Hf Hf O Hf Hf O O O O O O O O O Hf Hf Hf O O O O O O O Hf Hf Hf Hf O O O O Hf O O O Hf O O Hf O O O O O Hf O O O O O Hf O O O O Hf O Hf Hf Hf Hf O O O O O Hf O O O Sn O O O O Ac O Ac O O Ac O Sn Sn Sn O O Ac O", "tags": "1111100100001101100111010101011000010011100001010010110000011100101110112221112112112111112221111212111212121111121222121121221211121111121112211111111111111111111111", "positions_angstrom": [[6.508, 6.85, 9.717], [0.796, 9.37, 11.861], [2.237, 5.401, 11.856], [3.068, 1.815, 12.292], [7.14, 0.311, 9.755], [4.228, 0.771, 6.046], [3.615, 0.023, 8.401], [0.235, 5.32, 9.737], [8.544, 1.323, 6.162], [1.654, 8.799, 6.666], [7.317, 7.693, 6.143], [6.32, 3.353, 6.198], [7.939, 4.424, 10.9], [7.288, 3.275, 9.973], [10.498, 6.438, 8.587], [4.749, 3.979, 12.28], [9.346, 4.743, 10.176], [3.289, 8.769, 6.497], [4.272, 9.977, 7.016], [7.085, 8.258, 10.157], [1.368, 2.418, 14.334], [9.956, 1.119, 16.041], [1.027, 1.058, 5.878], [5.859, 3.042, 9.254], [3.034, 5.487, 8.063], [4.898, 2.198, 10.261], [7.544, 6.204, 6.786], [6.317, 8.426, 14.172], [8.376, 9.32, 8.026], [4.646, 2.43, 11.906], [1.629, 2.441, 12.752], [3.107, 3.1, 7.172], [0.102, 6.146, 7.008], [7.594, 2.522, 5.614], [7.888, 10.376, 5.746], [1.29, 1.958, 18.025], [9.104, 5.886, 6.479], [1.35, 9.315, 8.208], [3.526, 3.899, 16.41], [9.715, 0.119, 10.039], [0.814, 6.185, 11.153], [2.081, 4.222, 7.708], [1.308, 1.248, 7.483], [0.946, 4.78, 6.7], [2.177, 1.953, 5.099], [0.737, 7.125, 14.418], [8.712, 1.345, 7.807], [6.549, 9.671, 10.784], [7.343, 9.203, 6.746], [6.665, 4.953, 6.206], [5.565, 1.468, 12.833], [1.139, 9.95, 5.619], [5.0, 9.575, 11.105], [4.06, 5.593, 9.296], [8.544, 0.18, 8.93], [5.803, 9.532, 7.138], [6.145, 2.661, 7.677], [0.892, 7.412, 6.358], [7.179, 6.339, 8.365], [0.426, 1.524, 12.078], [1.198, 4.119, 9.148], [0.471, 0.272, 11.038], [2.012, 0.276, 8.594], [4.918, 3.121, 5.361], [3.174, 5.334, 10.592], [10.025, 1.533, 5.517], [1.747, 0.649, 10.106], [7.636, 9.242, 13.643], [5.158, 4.477, 9.079], [3.613, 2.255, 5.872], [4.896, 6.96, 9.49], [7.424, 9.793, 12.148], [3.311, 10.137, 23.018], [10.317, 8.466, 24.148], [1.578, 6.029, 22.54], [4.387, 6.952, 16.715], [10.369, 3.124, 22.005], [8.677, 4.631, 19.454], [10.326, 5.04, 23.045], [4.879, 6.024, 18.706], [6.662, 8.503, 20.297], [8.568, 7.221, 24.276], [8.116, 4.162, 12.435], [8.658, 1.56, 21.77], [6.815, 2.074, 23.722], [2.975, 10.249, 18.752], [7.25, 2.554, 19.909], [10.519, 7.899, 18.564], [8.038, 8.56, 16.525], [8.763, 3.975, 17.594], [5.058, 0.738, 23.555], [8.559, 0.738, 23.566], [6.814, 8.474, 24.141], [4.996, 9.524, 20.651], [7.41, 3.422, 14.997], [1.472, 1.57, 21.743], [5.071, 4.186, 21.413], [5.07, 9.66, 24.858], [1.919, 10.195, 16.081], [10.318, 2.07, 23.738], [1.524, 6.558, 18.566], [1.603, 3.678, 19.07], [8.516, 0.832, 19.89], [5.078, 6.033, 22.538], [5.025, 6.82, 20.61], [3.317, 2.074, 23.72], [8.699, 6.545, 20.504], [3.306, 7.567, 22.341], [6.946, 4.142, 16.934], [5.08, 1.721, 21.746], [10.307, 2.679, 19.978], [7.01, 10.307, 19.167], [3.401, 3.116, 21.913], [6.828, 5.046, 23.035], [3.292, 7.721, 18.761], [1.557, 0.736, 23.565], [6.808, 7.566, 22.336], [5.067, 7.219, 24.279], [3.034, 5.189, 19.244], [1.563, 9.656, 24.866], [4.814, 4.138, 17.433], [1.515, 0.767, 19.757], [8.557, 9.659, 24.866], [6.757, 5.916, 15.967], [3.327, 5.044, 23.036], [1.568, 7.215, 24.285], [8.588, 4.126, 21.507], [8.583, 6.03, 22.538], [1.587, 4.145, 21.396], [3.011, 2.399, 19.94], [3.77, 4.777, 15.06], [6.816, 10.139, 23.006], [2.744, 6.591, 15.057], [1.51, 6.97, 20.61], [3.292, 8.959, 17.014], [10.259, 8.466, 20.453], [6.734, 3.094, 21.894], [3.314, 8.469, 24.146], [8.503, 9.37, 20.863], [1.534, 9.524, 20.859], [10.225, 10.452, 19.271], [10.32, 7.563, 22.34], [10.311, 10.133, 23.02], [3.292, 8.553, 20.574], [6.75, 5.078, 18.851], [1.566, 4.001, 12.264], [3.416, 2.281, 16.259], [8.125, 1.66, 15.546], [6.951, 5.784, 10.877], [2.095, 4.416, 17.063], [3.455, 8.368, 14.866], [2.764, 6.406, 12.956], [6.318, 5.148, 13.602], [6.204, 7.659, 18.517], [4.288, 10.063, 13.299], [8.948, 8.2, 13.568], [6.87, 1.938, 17.061], [5.138, 1.195, 18.664], [7.998, 10.513, 14.546], [10.646, 7.684, 12.667], [1.457, 1.615, 16.122], [6.243, 7.906, 16.427], [1.762, 7.363, 16.688], [5.096, 9.661, 16.781], [10.182, 8.884, 16.211], [10.681, 5.128, 19.014]]}, "run_times": ["melt and quench of 2 cells with the learned potential PET-MAD, 64 runs (166 atoms): 2,729 to 7,114 s each on 4 vCPUs (AMD EPYC, Intel Xeon).", "r²SCAN relaxation, 127 runs (166 atoms): 375 to 3,554 s each on 16 vCPUs (AMD EPYC, Intel Xeon).", "HSE06 single point, 3 runs (166 atoms): 745 to 1,917 s each on 16 vCPUs (AMD EPYC, Intel Xeon)."]}